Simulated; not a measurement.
{"formula": "HoMnB4", "space_group": "Pbam", "property": "orbital make-up of the electronic states", "method": {"name": "r²SCAN, with Löwdin's projections of the states", "program": "our DFT code", "known_error": "In our tests on 61 crystals, our DFT code and VASP agreed within 0.05 eV on a centre and 1 point on a share nine times in ten, but another choice of orbitals often changes a share by 10 to 60% of itself, and typically moves a centre by 0.1 eV, or by 0.3 for an early metal's d and 0.7 for a metal's p."}, "notes": ["Our DFT code projects the states on free atoms' orbitals, made orthogonal by Löwdin's method, and our own script averages over energy, so counts and shares are approximate.", "A shell's centre is the mean energy of the middle 80% of its filled states, over all its element's atoms, and its marks are the means around their 10% and 90% points. Its count includes its share of the bonds, so a formally empty shell has one too.", "Energies are from the Fermi level, and states are counted down to −12 eV, or −17 for Ho 5d and B 2p. A shell may have gaps between its marks, so its centre is a mean and needn't be a level. Weight in a distant band can pull a mark far out, and the centre too.", "Densities of states are of both spins, and are converged to about 5%, except beside narrow peaks and in dips. Those at the Fermi level are averaged over about 0.1 eV, so beside a steep edge they take in its tail.", "The rest of the states lies in shells that aren't named, such as most elements' outer s, or in no orbital, as between the atoms. Most metals' empty p shells aren't projected on, so their neighbours' counts and shares take in part of that weight.", "The d shell of Ho is wide enough to take in part of the neighbours' states, so its weight in the filled states and at the Fermi level can be too high.", "The remaining notes are on the crystal's structure and ground state.", "Ho is calculated as trivalent, with its 4f electrons held in the core, so their moment and levels are left out. Its PAW file is pslibrary's, regenerated with an added f projector that was set by agreement with VASP.", "r²SCAN can give a metal moments that are too large, or that the real one lacks, and can choose the wrong order."], "structure": {"cell": {"a": 5.922, "b": 11.464, "c": 3.377}, "sites": [["Ho", "4g", 0.1269, 0.15, 0], ["Mn", "4g", 0.1308, 0.4131, 0], ["B", "4h", 0.0244, 0.6913, 0.5], ["B", "4h", 0.113, 0.5465, 0.5], ["B", "4h", 0.1374, 0.9678, 0.5], ["B", "4h", 0.2162, 0.8148, 0.5]], "relaxed_in": "r²SCAN", "starting_structure": "a calculated one from the Materials Project"}, "values": {"filled_shells": {"Ho 5d": {"electrons_per_atom": 2.1, "centre_eV": -4.27, "lower_mark_eV": -9.9, "upper_mark_eV": -1.0}, "Mn 3d": {"electrons_per_atom": 5.7, "centre_eV": -2.72, "lower_mark_eV": -5.6, "upper_mark_eV": -0.8}, "B 2p": {"electrons_per_atom": 2.5, "centre_eV": -4.63, "lower_mark_eV": -9.5, "upper_mark_eV": -1.9}}, "states_at_the_fermi_level_per_eV_per_atom": 0.29, "mean_states_per_eV_per_atom_in_ranges_from_the_fermi_level": {"−1.5 to 0 eV": 0.26, "−0.3 to 0 eV": 0.26, "0 to 0.3 eV": 0.27, "0 to 1.5 eV": 0.34}, "shares_at_the_fermi_level_percent": {"Mn 3d": 53, "B 2p": 29, "Ho 5d": 14, "the rest": 5}, "states_at_the_fermi_level_per_eV_per_atom_of_its_element": {"Ho 5d": 0.25, "Mn 3d": 0.92, "B 2p": 0.13}}, "ground_state": {"method": "r²SCAN", "program": "our DFT code", "energy_above_hull_meV_per_atom": 0, "magnetic_order_without_4f_moments": "antiferromagnetic"}, "notes_on_the_results": {"notes": ["Within 1.5 eV of the Fermi level the density of states, per eV and atom and averaged over about 0.1 eV, is highest (0.51) at +1.25 eV. Within 1.5 eV of the Fermi level it is lowest (0.14) at −0.45 eV."]}, "run_times": {"this_property": ["Our DFT code, r²SCAN single point with density of states (24 atoms, 198 k-points, 1,254-point k-mesh for the density of states, spin-polarised): 2.0 min on 16 vCPUs (AMD EPYC)."]}}